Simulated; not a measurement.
{"formula": "Sr2U2O7", "space_group": "Imma", "property": "Bader charges", "method": {"name": "r²SCAN+U (U = 1 eV on uranium), with Bader's analysis of the density", "program": "our DFT code", "known_error": "In our tests on over 100 crystals, our DFT code's and VASP's mean charges of an element differed by 0.01 e in the median, and by about 0.3 e at most, in perchlorates, where our DFT code's match a calculation with all the electrons."}, "notes": ["Sites are numbered by element in the order of the structure's list, and are given only where an element's atoms differ by 0.05 e or more.", "A Bader charge is not an oxidation state: in a salt it's usually smaller, and in an alloy it also counts how the atoms share the space.", "Our own script averages the atoms' charges, and gives any maximum of the density on a bond between two like atoms of a non-metal or metalloid to those atoms.", "The values leave out spin–orbit coupling.", "The remaining notes are on the crystal's structure and ground state.", "The ground state's moments on uranium are the spins alone, without the orbital moments that spin–orbit coupling brings. The real moments on uranium, and their order, may be quite different, or they may vanish.", "In our tests on UO₂, CeO₂ and CeF₃, the gap in r²SCAN+U was about 1 to 3 eV too narrow (against the measured gaps in Chen and Kaltsoyannis, J. Phys. Chem. C 126, 11426, 2022; Lukens et al., Chemical Science, 2023; and Itoh et al., Journal of Luminescence, 2009).", "With spin–orbit coupling a gap in r²SCAN+U is usually too narrow, so it needn't be nearer the real one than the gap without.", "r²SCAN+U can choose the wrong magnetic order, or give one to a crystal that really has none."], "caution": "The crystal's structure or ground state is in some doubt; see the notes after the results.", "structure": {"cell": {"a": 8.036, "b": 11.119, "c": 7.95}, "sites": [["Sr", "4a", 0, 0, 0], ["Sr", "4c", 0.25, 0.25, 0.25], ["U", "4b", 0, 0, 0.5], ["U", "4d", 0.25, 0.25, 0.75], ["O", "4e", 0, 0.25, 0.8367], ["O", "8h", 0, 0.0954, 0.2737], ["O", "16j", 0.2125, 0.1187, 0.5573]], "relaxed_in": "r²SCAN+U (U = 1 eV on uranium)", "starting_structure": "a guess, made by putting other elements into another crystal's structure, and relaxing or resizing it with learned potentials"}, "values": {"mean_charges_e": {"Sr": 1.65, "U": 2.83, "O": -1.28}, "charges_of_unlike_sites_e": {"O1": -1.25, "O2": -1.32, "O3": -1.27}, "mean_basin_volumes_Å3": {"Sr": 17.9, "U": 15.6, "O": 15.8}}, "ground_state": {"method": "r²SCAN+U", "program": "our DFT code", "energy_above_hull_meV_per_atom": 3, "magnetic_order": "antiferromagnetic", "kind_of_order_is_decided_in_this_method": false}, "notes_on_the_results": {"notes": ["The remaining notes are on the crystal's structure and ground state.", "Learned potentials relaxed some other structures of this formula and put them higher, and DFT didn't calculate them, so one may still be lower.", "The magnetic order is undecided, since the lowest states are too close to rank with confidence."]}, "run_times": {"this_property": ["Our DFT code, r²SCAN+U single point with Bader charges (22 atoms, 5×5×5 k-mesh, spin-polarised): 3.1 min on 16 vCPUs (Intel Xeon)."]}}